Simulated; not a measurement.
{"formula": "NaBaYCl6", "space_group": "P-31c", "property": "refractive index and optical absorption", "method": {"name": "r²SCAN+rVV10 by independent particles, moved to HSE06's gap, without excitons, local fields, phonons or spin–orbit coupling", "program": "dft", "known_error": "In our tests on 54 crystals with direct gaps over 1.2 eV, it missed the refractive index measured below the gap by 3% on average, while Abbe numbers were about a quarter too high, and absorption near the edge was often only half the measured."}, "notes": ["The onsets rest on HSE06's gap, which is too narrow in such halides, and leave out excitons, which lower a real edge and so take back part of that error. In our tests on five, that gap lay from 1.5 eV under the measured edge of absorption to 0.3 above it.", "The remaining notes are on the crystal's structure and ground state.", "The gap of a halide in r²SCAN+rVV10 is typically 25 to 35% too narrow, by our tests."], "structure": {"cell": {"a": 6.975, "c": 13}, "sites": [["Na", "2c", "1/3", "2/3", 0.25], ["Ba", "2b", 0, 0, 0], ["Y", "2d", "2/3", "1/3", 0.25], ["Cl", "12i", 0.0125, 0.3687, 0.6336]], "relaxed_in": "r²SCAN+rVV10", "starting_structure": "a calculated one from the Alexandria database"}, "values": {"refractive_index_at_long_wavelengths": 1.66, "electronic_permittivity": 2.75, "refractive_index_at_589_nm": 1.68, "birefringence_at_long_wavelengths": 0.005, "birefringence_at_589_nm": 0.005, "abbe_number": 43, "onset_of_direct_absorption_at_1_per_μm_eV": 6.77, "onset_above_band_gap_eV": 0.08, "onset_of_direct_absorption_at_10_per_μm_eV": 6.87, "direct_absorption_at_589_nm_per_μm": 0, "efficiency_of_an_ideal_solar_cell_0.5_μm_thick_by_direct_absorption_percent": 0.0}, "ground_state": {"method": "r²SCAN+rVV10", "program": "dft", "energy_above_hull_meV_per_atom": 49, "magnetic_order": "none"}, "notes_on_the_results": {"notes": ["Every transition is moved up by 0.93 eV, which makes the least direct gap 6.73 eV, as in HSE06. The band gap in HSE06 is 6.69 eV, and without phonons nothing is absorbed between the two.", "The transition across r²SCAN+rVV10's least direct gap, at M, is forbidden or nearly so: its Kane energy 2|p|²/m is under 0.01 eV. The first transition at that point whose mean Kane energy is 1 eV or more lies 0.34 eV higher.", "The polarisations' onsets lie close together: their spread, from where one reaches 1 per μm to where all do, is 0.02 eV.", "Up to 14 eV, the mean ε₂, smoothed by 0.1 eV, has peaks of 4.9 at 7.3 eV and 3.8 at 9.3 eV."]}, "run_times": {"this_property": ["HSE06 single point with band energies (18 atoms, 12 k-points, bands at 3 k-points): 22 s on 16 vCPUs (AMD EPYC).", "r²SCAN+rVV10 single point with independent-particle optics (18 atoms, 48 k-points, 196 bands, k·p interpolation between the k-points): 2.4 min on 4 vCPUs (Intel Xeon).", "r²SCAN+rVV10 single point with independent-particle optics (18 atoms, 48 k-points, 1 k-point for the optics, 79 empty bands): 55 s on 4 vCPUs (Intel Xeon).", "Together these used 19 vCPU-minutes."]}}